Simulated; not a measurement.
{"material": "amorphous SiO₂/largely crystalline HfO₂ with an oxide layer of 75% Lu and 25% Ga", "family": "dipole layers between amorphous silica and largely crystalline hafnia", "design": {"dopant": "Ga", "codopant": "Lu", "share": 75}, "added_cations_1e14_per_cm2": {"Ga": 1.81, "Lu": 5.44}, "method": "Learned potentials made this structure. NEP89 quenched the two films, and PET-MAD relaxed them, and then, with every mass set to 25 u, melted the middle of the stack at 5000 K, held it at 3200 K for 4.5 ps, cooled it to 1400 K in 9 ps and then to 100 K, and relaxed it. r²SCAN at 500 eV (PAW, Γ point, dipole correction) then relaxed it for up to 12 steps, towards 0.12 eV/Å. Atoms tagged 0 stayed where the potentials put them, and those tagged 2 moved as one body. The undoped stacks' and crystalline oxides' values were calculated beforehand in the DFT code, with the same PAW files. A threshold shift is the vacuum step of a blank, which is the same stack with a layer of HfO₂, less this stack's.", "check_against_measurements": "This method missed its check: for six elements, differences between mean shifts were 0.32 V off, where 0.25 was allowed and predicting no change gives 0.44. That supports a large change's direction, and not its size. The other quantities are unchecked. No measured shift was compared for Ga. No measured shift was compared for Lu.", "limits": "There is no silicon channel, gate metal or fixed charge, and the layer was put at the interface by hand. The potentials have no explicit long-range electrostatics. PET-MAD's energies favour large dipoles more than r²SCAN's do, so it probably exaggerates differences between layers. The slab's free faces can set its gap. The melt's height is fixed by an assumed volume for each oxide, which the added thickness mostly repeats.", "note": "This is one small glass. Its step scatters from glass to glass by 0.6 to 1.2 V, depending on the layer, so only the mean of many is a prediction. A state's shares are as the DFT code divides it among the atoms, and another division would give other shares.", "zero_of_the_shifts": "The blank only adds HfO₂ to HfO₂, which should shift nothing, yet its vacuum step lies 0.26 ± 0.05 V from that of the stack with no layer, for an unknown cause. So the zero of these shifts is unsure by about that much, and those from the blank were mostly more negative than the measured ones. This layer's mean shift is negative from the blank and positive from the stack with no layer, so the calculation doesn't show which way it moves a threshold.", "threshold_shift_of_all_cells_V": {"mean": -0.138, "standard_error": 0.07, "cells": 128, "mean_from_the_stack_with_no_layer": 0.127}, "r2SCAN": {"vacuum_step_hafnia_less_silica_eV": -0.653, "slab_gap_eV": 3.425, "highest_filled_state_shares": {"O": 0.9, "Si": 0.01, "Hf": 0.02, "Ga": 0.01, "Lu": 0.06}, "lowest_empty_state_shares": {"O": 0.53, "Si": 0.43, "Hf": 0.0, "Ga": 0.01, "Lu": 0.03}, "threshold_shift_V": -0.518, "largest_force_left_eV_per_angstrom": 0.16, "dopants": {"Ga": {"effective_coordination_number": 3.88, "oxygen_bond_angstrom": 1.849, "share_of_its_oxygens_on_Si": 0.62, "share_of_its_oxygens_on_Hf": 0.12}, "Lu": {"effective_coordination_number": 5.07, "oxygen_bond_angstrom": 2.194, "share_of_its_oxygens_on_Si": 0.64, "share_of_its_oxygens_on_Hf": 0.36}}, "Si_O_Si_bridges": 37, "oxygens_on_one_Si": 21, "O_O_bonds": 0}, "structure_from_the_learned_potentials": {"cell_angstrom": [10.5, 10.5, 29.0], "elements": "O O O O O Si Si O O O O O O O Si O O Si O O O Si Si Si Si O O Si O O O Si O Si O O O O O O O Si O O O Si O Si O O Si Si O O Si O Si O O Si Si O O O Si O Si O O Si O Si Hf Hf Hf Hf Hf O O O O Hf O O Hf O Hf Hf Hf O O O O Hf O Hf O O O O O O O O O O O O O O O Hf Hf O Hf O Hf O O O Hf O Hf O O O O Hf O Hf O Hf Hf Hf O O O O O O O O O Hf O Ga O Lu Lu O O O Lu O O Lu O Lu Lu Ga O O O O", "tags": "11101111001111100001111010001011000001101101100001000001001011000110000121212121212221212211122211122221221121121221221211112211111121221221221111111111111111111111", "positions_angstrom": [[4.585, 8.69, 12.717], [2.62, 0.077, 10.214], [2.654, 6.652, 13.208], [6.349, 4.383, 5.969], [6.51, 7.899, 9.991], [5.534, 9.843, 13.28], [2.609, 5.982, 14.671], [5.52, 0.757, 12.485], [3.03, 7.819, 6.322], [0.044, 4.913, 8.7], [8.275, 6.682, 11.704], [8.567, 1.68, 11.975], [8.873, 8.412, 14.928], [9.364, 9.179, 12.48], [1.844, 7.808, 12.399], [4.617, 9.996, 6.49], [5.6, 1.878, 5.976], [1.66, 4.864, 8.756], [2.139, 3.711, 7.724], [2.461, 8.09, 10.929], [4.738, 2.601, 14.758], [9.866, 1.676, 11.014], [2.503, 9.125, 9.651], [7.954, 4.515, 6.234], [8.593, 7.353, 16.144], [3.749, 8.804, 8.67], [10.024, 2.492, 7.655], [2.183, 3.877, 6.103], [6.834, 3.599, 12.918], [4.959, 3.397, 8.049], [2.849, 9.857, 16.01], [10.09, 4.823, 14.764], [3.728, 3.622, 5.673], [8.817, 10.15, 6.37], [9.662, 0.844, 5.638], [1.021, 2.878, 5.508], [1.15, 9.013, 8.668], [0.372, 7.191, 12.081], [0.71, 1.978, 11.792], [2.187, 6.271, 8.161], [9.541, 8.332, 10.031], [9.459, 7.811, 11.58], [5.723, 0.973, 8.448], [6.992, 9.076, 13.118], [4.095, 2.502, 10.261], [6.803, 7.678, 8.52], [1.872, 5.429, 5.694], [10.202, 9.527, 9.152], [5.679, 7.827, 7.352], [10.076, 0.396, 10.048], [5.149, 3.364, 6.421], [10.038, 2.383, 6.027], [9.385, 9.998, 7.871], [8.171, 4.303, 7.849], [5.798, 0.552, 6.866], [6.634, 2.679, 10.217], [9.48, 3.697, 8.597], [8.848, 3.365, 5.487], [1.245, 5.086, 14.872], [4.233, 8.568, 7.156], [8.442, 9.439, 13.781], [9.376, 3.138, 10.127], [7.244, 10.468, 6.486], [8.555, 5.945, 5.717], [9.135, 7.288, 6.436], [2.209, 4.688, 10.216], [5.356, 2.366, 9.266], [8.223, 7.359, 7.795], [0.26, 7.228, 6.614], [1.817, 6.752, 6.65], [8.934, 8.699, 5.635], [2.017, 10.181, 14.616], [0.963, 1.194, 23.076], [5.248, 4.877, 19.484], [3.558, 2.944, 21.992], [10.143, 8.26, 19.199], [8.806, 6.444, 21.968], [3.84, 2.984, 19.862], [2.441, 4.692, 21.696], [6.152, 1.458, 17.436], [7.686, 4.694, 21.684], [5.78, 4.297, 14.51], [4.928, 2.948, 23.465], [7.37, 9.938, 23.502], [6.222, 1.192, 23.088], [6.344, 3.185, 19.279], [3.558, 6.445, 21.989], [2.584, 3.188, 18.228], [8.804, 9.943, 21.967], [2.115, 2.941, 23.513], [0.9, 2.722, 19.196], [3.752, 6.463, 19.838], [0.853, 10.391, 18.553], [6.223, 4.693, 23.085], [10.173, 2.943, 23.443], [0.967, 4.691, 23.078], [2.379, 2.476, 16.451], [8.918, 4.501, 17.861], [4.036, 4.758, 17.839], [4.968, 1.2, 21.506], [4.968, 8.194, 21.505], [7.372, 6.444, 23.499], [2.113, 6.444, 23.505], [1.599, 7.944, 18.604], [7.687, 8.193, 21.681], [10.215, 1.197, 21.487], [9.99, 3.27, 15.302], [8.939, 2.882, 19.859], [10.216, 8.198, 21.488], [2.794, 0.896, 13.871], [8.352, 0.427, 14.424], [6.224, 8.191, 23.083], [9.631, 1.372, 15.563], [7.371, 2.945, 23.501], [0.967, 8.195, 23.076], [6.274, 10.0, 19.407], [3.556, 9.947, 21.988], [4.927, 9.947, 23.46], [1.442, 5.046, 18.294], [2.112, 9.944, 23.509], [2.655, 9.738, 18.126], [9.506, 6.457, 19.83], [5.289, 1.24, 19.302], [1.766, 9.03, 13.49], [10.174, 6.445, 23.443], [4.927, 6.445, 23.465], [2.935, 6.964, 15.919], [5.385, 8.267, 19.477], [3.709, 9.761, 19.86], [2.847, 6.477, 17.984], [6.338, 6.499, 19.36], [10.164, 4.569, 19.302], [8.804, 2.944, 21.968], [10.028, 1.185, 19.344], [2.44, 1.196, 21.693], [10.215, 4.692, 21.49], [3.651, 1.079, 18.09], [2.442, 8.197, 21.695], [4.966, 4.698, 21.505], [9.113, 9.911, 19.844], [10.171, 9.949, 23.442], [7.686, 1.193, 21.69], [9.69, 4.728, 13.233], [7.59, 3.043, 17.694], [5.859, 6.328, 14.097], [6.754, 1.975, 11.938], [4.269, 8.177, 17.745], [5.205, 7.777, 15.567], [4.568, 1.041, 16.045], [5.144, 5.415, 11.22], [7.014, 7.358, 16.449], [9.052, 1.509, 17.475], [2.619, 3.07, 14.454], [9.411, 7.921, 17.43], [6.867, 3.908, 16.087], [5.916, 7.122, 12.026], [5.389, 9.885, 14.92], [2.76, 1.452, 11.7], [8.384, 4.5, 11.771], [3.773, 4.296, 11.049], [9.294, 5.964, 15.581], [3.762, 4.877, 14.802], [0.596, 0.226, 15.162], [3.146, 3.421, 12.5]]}, "structure_after_r2SCAN": {"cell_angstrom": [10.5, 10.5, 29.0], "elements": "O O O O O Si Si O O O O O O O Si O O Si O O O Si Si Si Si O O Si O O O Si O Si O O O O O O O Si O O O Si O Si O O Si Si O O Si O Si O O Si Si O O O Si O Si O O Si O Si Hf Hf Hf Hf Hf O O O O Hf O O Hf O Hf Hf Hf O O O O Hf O Hf O O O O O O O O O O O O O O O Hf Hf O Hf O Hf O O O Hf O Hf O O O O Hf O Hf O Hf Hf Hf O O O O O O O O O Hf O Ga O Lu Lu O O O Lu O O Lu O Lu Lu Ga O O O O", "tags": "11101111001111100001111010001011000001101101100001000001001011000110000121212121212221212211122211122221221121121221221211112211111121221221221111111111111111111111", "positions_angstrom": [[4.304, 8.564, 12.428], [2.607, -0.091, 10.327], [2.416, 6.46, 13.062], [6.349, 4.383, 5.969], [6.402, 7.981, 9.953], [5.228, 9.642, 13.139], [2.152, 5.778, 14.504], [5.355, 0.561, 12.357], [3.03, 7.819, 6.322], [0.044, 4.913, 8.7], [8.007, 6.623, 11.499], [8.541, 1.495, 11.932], [8.611, 8.229, 14.818], [9.053, 9.02, 12.378], [1.608, 7.6, 12.234], [4.617, 9.996, 6.49], [5.6, 1.878, 5.976], [1.66, 4.864, 8.756], [2.139, 3.711, 7.724], [2.28, 7.86, 10.787], [4.286, 2.364, 14.663], [9.857, 1.68, 11.02], [2.476, 9.011, 9.645], [7.954, 4.515, 6.234], [8.224, 7.088, 15.934], [3.749, 8.804, 8.67], [10.024, 2.492, 7.655], [2.183, 3.877, 6.103], [6.516, 3.293, 12.894], [4.959, 3.397, 8.049], [2.372, 9.602, 15.829], [9.602, 4.615, 14.379], [3.728, 3.622, 5.673], [8.817, 10.15, 6.37], [9.662, 0.844, 5.638], [1.021, 2.878, 5.508], [1.15, 9.013, 8.668], [0.122, 7.017, 11.94], [0.72, 2.01, 11.809], [2.187, 6.271, 8.161], [9.463, 8.322, 9.95], [9.236, 7.692, 11.441], [5.723, 0.973, 8.448], [6.664, 8.799, 13.075], [4.053, 2.425, 10.169], [6.803, 7.678, 8.52], [1.872, 5.429, 5.694], [10.202, 9.527, 9.152], [5.679, 7.827, 7.352], [10.146, 0.391, 10.062], [5.149, 3.364, 6.421], [10.038, 2.383, 6.027], [9.385, 9.998, 7.871], [8.171, 4.303, 7.849], [5.798, 0.552, 6.866], [6.61, 2.605, 10.251], [9.48, 3.697, 8.597], [8.848, 3.365, 5.487], [0.766, 4.893, 14.431], [4.233, 8.568, 7.156], [8.127, 9.22, 13.675], [9.305, 3.084, 10.095], [7.244, 10.468, 6.486], [8.555, 5.945, 5.717], [9.135, 7.288, 6.436], [2.276, 4.683, 10.2], [5.358, 2.344, 9.245], [8.223, 7.359, 7.795], [0.26, 7.228, 6.614], [1.817, 6.752, 6.65], [8.934, 8.699, 5.635], [1.636, 9.978, 14.41], [0.569, 0.834, 22.864], [4.826, 4.548, 19.276], [3.163, 2.584, 21.779], [9.742, 7.912, 19.02], [8.411, 6.084, 21.756], [3.422, 2.644, 19.658], [2.047, 4.333, 21.484], [5.681, 1.148, 17.234], [7.292, 4.335, 21.471], [5.267, 4.019, 14.321], [4.534, 2.588, 23.253], [6.976, 9.578, 23.289], [5.828, 0.832, 22.875], [5.928, 2.865, 19.076], [3.164, 6.086, 21.776], [2.167, 2.84, 18.028], [8.409, 9.584, 21.755], [1.72, 2.582, 23.3], [0.467, 2.35, 18.943], [3.344, 6.127, 19.637], [0.406, 10.022, 18.327], [5.828, 4.334, 22.873], [9.778, 2.584, 23.231], [0.573, 4.331, 22.866], [1.992, 2.221, 16.196], [8.51, 4.148, 17.617], [3.599, 4.424, 17.654], [4.573, 0.84, 21.294], [4.574, 7.834, 21.292], [6.977, 6.084, 23.287], [1.719, 6.084, 23.293], [1.197, 7.592, 18.481], [7.293, 7.833, 21.468], [9.82, 0.837, 21.274], [9.617, 3.07, 14.964], [8.519, 2.527, 19.646], [9.821, 7.838, 21.276], [2.507, 0.683, 13.749], [7.908, 0.226, 14.245], [5.83, 7.831, 22.871], [9.24, 1.201, 15.299], [6.976, 2.585, 23.289], [0.572, 7.835, 22.864], [5.836, 9.66, 19.174], [3.162, 9.587, 21.776], [4.532, 9.587, 23.248], [1.011, 4.692, 18.09], [1.718, 9.584, 23.297], [2.212, 9.383, 17.932], [9.089, 6.097, 19.628], [4.854, 0.906, 19.088], [1.473, 8.831, 13.29], [9.779, 6.085, 23.23], [4.533, 6.086, 23.252], [2.311, 6.753, 15.776], [4.959, 7.923, 19.262], [3.287, 9.401, 19.649], [2.398, 6.124, 17.792], [5.919, 6.161, 19.116], [9.73, 4.214, 19.069], [8.41, 2.585, 21.756], [9.582, 0.837, 19.1], [2.045, 0.836, 21.481], [9.821, 4.332, 21.278], [3.163, 0.759, 17.924], [2.048, 7.838, 21.483], [4.571, 4.339, 21.293], [8.693, 9.562, 19.637], [9.777, 9.59, 23.23], [7.292, 0.833, 21.478], [9.094, 4.539, 12.891], [7.124, 2.732, 17.459], [5.373, 6.084, 13.865], [6.727, 1.702, 11.968], [3.844, 7.829, 17.52], [4.789, 7.52, 15.393], [4.038, 0.785, 15.862], [5.412, 5.169, 10.957], [6.638, 7.163, 16.188], [8.646, 1.233, 17.202], [2.118, 2.898, 14.222], [9.04, 7.543, 17.255], [6.363, 3.679, 15.927], [5.728, 7.035, 11.911], [4.942, 9.637, 14.746], [2.814, 1.381, 11.65], [7.666, 4.399, 11.426], [3.848, 4.207, 10.975], [8.852, 5.71, 15.297], [3.262, 4.664, 14.808], [0.186, 0.062, 14.824], [3.349, 3.385, 12.503]]}, "run_times": ["melt and quench of 2 cells with the learned potential PET-MAD, 64 runs (164 atoms): 2,304 to 6,166 s each on 4 vCPUs (AMD EPYC, Intel Xeon).", "r²SCAN relaxation, 128 runs (164 atoms): 111 to 1,505 s each on 16 vCPUs (AMD EPYC, Intel Xeon).", "HSE06 single point, 4 runs (164 atoms): 470 to 1,416 s each on 16 vCPUs (AMD EPYC, Intel Xeon)."]}